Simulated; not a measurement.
{"formula": "Cr2Pd5Pt5", "space_group": "C2/m", "property": "magnetic ground state among collinear orders", "method": {"name": "r²SCAN", "program": "dft", "known_error": "On metals of V to Ni other than oxides and halides in our tests, it told rightly whether a magnet has a net moment or is an antiferromagnet in 82 of 96, made strong magnets' net moments 14% too large on average, and gave moments to 13 of 22 that have no magnetic order. Its competing phases and elements may have used any of our builds. Put on one zero, their energies agreed within 0.13 meV per atom in nine of ten, but about one magnetic run in fifty ended in another state."}, "notes": ["The moments are spins alone, and a site's is that within a sphere whose radius is about 0.4 of its atom's shortest bond.", "A label such as Pd2 counts that element's sites, in the structure's order.", "The values with spin–orbit coupling rest on a further run, with no atom moved and the spins started along c. All the others leave it out.", "r²SCAN puts the magnetic metals Cr, Fe and Co too low in energy beside many of their compounds, so one that has been made can seem unstable, most of all where that element is among its competing phases.", "Plain r²SCAN's moments in the antiferromagnetic metals that we tested were about right where the measured ones are large, but 1 to 2 μB too high where those are about 2 μB or less. Plain r²SCAN also gives moments, small or large, to many metals that have no magnetic order."], "caution": "Some of these results are doubtful; see the notes after them.", "structure": {"cell": {"a": 11.698, "b": 3.879, "c": 8.757, "beta": 116.38}, "sites": [["Cr", "4i", 0.0844, 0, 0.7525], ["Pd", "2a", 0, 0, 0], ["Pd", "4i", 0.1653, 0, 0.4987], ["Pd", "4i", 0.2544, 0, 0.2526], ["Pt", "2d", 0, 0.5, 0.5], ["Pt", "4i", 0.3321, 0, 0.9989], ["Pt", "4i", 0.4216, 0, 0.7497]], "relaxed_in": "r²SCAN", "starting_structure": "a calculated one from the Alexandria database"}, "values": {"magnetic_order": "antiferromagnetic", "kind_of_order_is_decided_in_this_method": true, "net_moment_μB_per_formula_unit": 0.0, "site_moments_μB": {"Cr": [3.08, -3.08], "Pd2": [0.07, -0.07], "Pd3": [0.06, -0.06], "Pt1": [0.03, -0.03]}, "with_spin_orbit": {"sizes_of_spin_moments_μB": {"Cr": 3.09}}, "without_it_on_the_same_k_points": {"sizes_of_spin_moments_μB": {"Cr": 3.08}}, "list_of_orders": [{"order": "the ground state's order (spins opposed in none of the Cr–Cr pairs at 3.87 Å, none at 3.97 Å, all at 4.77 Å and all at 5.48 Å)", "energy_meV_per_magnetic_atom": -53}, {"order": "spins opposed in all of the Cr–Cr pairs at 3.87 Å, all at 3.97 Å, half at 4.77 Å and none at 5.48 Å", "energy_meV_per_magnetic_atom": -51}, {"order": "spins opposed in none of the Cr–Cr pairs at 3.87 Å, all at 3.97 Å, all at 4.77 Å and all at 5.48 Å", "energy_meV_per_magnetic_atom": -41}, {"order": "spins opposed in all of the Cr–Cr pairs at 3.87 Å, all at 3.97 Å, half at 4.77 Å and all at 5.48 Å", "energy_meV_per_magnetic_atom": -40}, {"order": "parallel spins", "energy_meV_per_magnetic_atom": 0}]}, "ground_state": {"method": "r²SCAN", "program": "dft", "energy_above_hull_meV_per_atom": 22}, "notes_on_the_results": {"notes": ["By their coarse meshes of k-points, the list's energies can be several meV off.", "Spins are parallel out to 3.96 Å, and opposed in all of the Cr–Cr pairs at 4.76 Å and in all at 5.50 Å. The spins form (001) layers 4.0 Å apart, two up and two down.", "This is the lowest state found from 12 collinear starts. The list's distances and energies, per Cr, are from rougher runs with fewer k-points, on the structure relaxed from parallel spins. With the two compared states relaxed and with the full k-points, this state lies 56 meV per Cr below parallel spins. The list leaves out further states, from −33 up."]}}